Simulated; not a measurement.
{"formula": "UC10O2N2H10Cl4", "space_group": "P-1", "property": "refractive index and optical absorption", "method": {"name": "r²SCAN+rVV10 by independent particles, moved to HSE06's gap, without excitons, local fields, phonons or spin–orbit coupling", "program": "dft", "known_error": "In our tests on three crystals of molecules or rare-gas atoms the refractive index was 6 to 9% too high, partly because their relaxed cells are denser than the measured ones."}, "notes": ["The onsets rest on HSE06's gap, which is too narrow in such crystals, and leave out excitons, which lower a real edge and so take back much of that error, or reverse it. In our two tests, that gap lay 0.3 and 0.4 eV above the measured edge of absorption.", "Coordinates of k are in the reciprocal axes of the conventional cell.", "The remaining notes are on the crystal's structure and ground state.", "In a crystal of molecules, the gap in r²SCAN+rVV10 was typically 35 to 45% narrower than by G₀W₀ in our tests.", "With spin–orbit coupling a gap in r²SCAN+rVV10 is usually too narrow, so it needn't be nearer the real one than the gap without."], "structure": {"cell": {"a": 5.438, "b": 8.581, "c": 8.739, "alpha": 71.08, "beta": 70.86, "gamma": 86.39}, "sites": [["N", "2i", 0.3823, 0.2839, 0.2535], ["H", "2i", 0.1456, 0.4682, 0.172], ["H", "2i", 0.2148, 0.6299, 0.3436], ["H", "2i", 0.2945, 0.7555, 0.4755], ["H", "2i", 0.3543, 0.2227, 0.177], ["H", "2i", 0.3801, 0.896, 0.6596], ["U", "1a", 0, 0, 0], ["C", "2i", 0.265, 0.4261, 0.2539], ["C", "2i", 0.3063, 0.5131, 0.3515], ["C", "2i", 0.418, 0.6981, 0.5513], ["C", "2i", 0.4711, 0.4531, 0.4499], ["C", "2i", 0.4647, 0.7805, 0.6512], ["O", "2i", 0.3265, 0.9437, 0.9228], ["Cl", "2i", 0.0221, 0.926, 0.3171], ["Cl", "2i", 0.1528, 0.3086, 0.9464]], "relaxed_in": "r²SCAN+rVV10", "starting_structure": "a measured one from the Crystallography Open Database"}, "values": {"refractive_index_at_long_wavelengths": 1.83, "electronic_permittivity": 3.36, "refractive_index_at_589_nm": 1.89, "refractive_index_at_589_nm_by_polarisation": {"at 52° from a": 1.69, "at 48° from a": 1.94, "at 32° from c": 2.03}, "birefringence_at_long_wavelengths": 0.297, "birefringence_at_589_nm": 0.347, "abbe_number": 18, "onset_of_direct_absorption_at_1_per_μm_eV": 3.55, "onset_above_band_gap_eV": 0.05, "onset_of_direct_absorption_at_10_per_μm_eV": 4.04, "direct_absorption_at_589_nm_per_μm": 0, "efficiency_of_an_ideal_solar_cell_0.5_μm_thick_by_direct_absorption_percent": 1.0}, "ground_state": {"method": "r²SCAN+rVV10", "program": "dft", "energy_above_hull_meV_per_atom": 181, "magnetic_order": "none"}, "notes_on_the_results": {"notes": ["Every transition is moved up by 1.00 eV, which makes the least direct gap 3.55 eV, as in HSE06. The band gap in HSE06 is 3.50 eV, and without phonons nothing is absorbed between the two.", "The transition across r²SCAN+rVV10's least direct gap, at the zone-boundary point k = (0.5, 0.5, 0.5), is weak: its Kane energy 2|p|²/m is 0.18 eV, as a mean over polarisations. The first transition at that point whose mean Kane energy is 1 eV or more lies 2.58 eV higher.", "Some polarisation reaches 1 per μm at 3.55 eV, and at 3.78 eV all of them do, a spread of 0.24 eV. The first polarisation lies at 52° from b and the last at 46° from a, 80° apart.", "Up to 11 eV, the mean ε₂, smoothed by 0.1 eV, has 6 peaks, of which the lowest in energy and the most prominent are 2.6 at 4.2 eV, 3.3 at 5.0 eV, 2.2 at 6.4 eV and 2.2 at 8.6 eV.", "Local fields, which are strong in a molecule or a molecular ion, would lower the index most along its bonds, and can halve the birefringence, though they hardly changed a carbonate's. With an empty 5f shell, the real absorption can begin far under HSE06's gap. UO₃'s begins about 1 eV under it (Wei et al., Chem. Sci. 16, 6744, 2025), and uranyl salts absorb from 2.5 eV (Skrodzki et al., Sci. Rep. 8, 11629, 2018), though our HSE06 gives UO₂F₂ a gap of 5.0 eV. If p, d or f levels of uranium form a band edge, spin–orbit coupling mixes them, which can brighten a weak or forbidden transition, though not one that parity forbids, and can shrink the spread between polarisations. r²SCAN+rVV10 misplaces the f levels of uranium, so the transitions from or to them are unreliable.", "A uranyl group also absorbs light from about 2.5 eV (Skrodzki et al., 2018, Sci. Rep. 8, 11629), by an excitation within the group, which a band gap leaves out."]}, "run_times": {"this_property": ["HSE06 single point with band energies (29 atoms, 40 k-points, bands at 5 k-points): 2.8 min on 32 vCPUs (Intel Xeon).", "r²SCAN+rVV10 single point with independent-particle optics (29 atoms, 60 k-points, 150 bands, k·p interpolation between the k-points): 31 s on 16 vCPUs (AMD EPYC).", "r²SCAN+rVV10 single point with independent-particle optics (29 atoms, 60 k-points, 1 k-point for the optics, 56 empty bands): 27 s on 16 vCPUs (AMD EPYC).", "Together these used 1.8 vCPU-hours."]}}